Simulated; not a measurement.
{"formula": "Hf3Zr2Rh3", "space_group": "Immm", "property": "optical response and colour of a metal", "method": {"name": "r²SCAN", "program": "dft", "known_error": "In our tests on 21 metals, its reflectance near 633 nm missed the measured one by 4 percentage points in the median, but by 19 to 28 in copper, TiN and AuAl₂, and in an earlier test by 38 in VN."}, "notes": ["The spectrum is that of independent particles, without local fields or spin–orbit coupling. The free electrons' damping isn't calculated, but taken as 0.1 eV. The transitions between bands are smeared by 0.1 eV, and their lifetimes, which would smooth peaks and dips, are left out.", "A reflectance is a flat surface's at normal incidence, and the colour is that of its mirror reflection in daylight. They and ε are means over polarisations. The film is free-standing and has that mean ε, and the sunlight is AM1.5G. The sphere is far smaller than the wavelength, and a value for a range is a mean over photon energy.", "The lowest plasmon is taken as the first energy at which ε₁ rises through zero with an ε₂ under 2, or under 5 if that zero is sharp. The strongest peak of energy loss can lie far higher. Over 8 eV ε₁ often grazes zero, so the plasmon can be many eV wide, and another zero could have counted. Its energy hasn't been tested against measurement."], "structure": {"cell": {"a": 3.438, "b": 4.571, "c": 18.704}, "sites": [["Hf", "2a", 0, 0, 0], ["Hf", "4j", 0.5, 0, 0.382], ["Zr", "4i", 0, 0, 0.2431], ["Rh", "2c", 0.5, 0.5, 0], ["Rh", "4j", 0.5, 0, 0.1164]], "relaxed_in": "r²SCAN", "starting_structure": "a calculated one from the Alexandria database"}, "values": {"unscreened_plasma_energy_of_free_electrons_eV": 4.17, "least_unscreened_plasma_energy_over_polarisations_eV": 2.67, "polarisation_of_plasmon_and_onset": "along a", "lowest_plasmon_eV": 12.25, "interband_onset_eV": null, "reflectance_percent": {"450 nm": 46, "550 nm": 57, "633 nm": 63, "650 nm": 63}, "permittivity_at_633_nm": {"ε1": -7.1, "ε2": 24}, "interband_ε2": {"0.5 eV": 65, "0.75 eV": 55, "1 eV": 46, "1.25 eV": 35, "1.5 eV": 33, "2 eV": 22, "3 eV": 14, "5 eV": 11}, "plasmonic_quality_−ε1/ε2_at_633_nm": 0.3, "colour_CIELAB": {"L*": 80, "a*": 1, "b*": 10, "C*": 10}, "sunlight_absorbed_by_an_opaque_piece_percent": 39, "daylight_through_a_10_nm_film_percent": 24, "width_of_hyperbolic_range_eV": 0.0, "absorption_of_a_small_sphere_in_water_um2_per_um3": {"400 to 700 nm": 16, "700 to 1350 nm": 4.2}, "mean_interband_ε2_from_800_to_2500_nm": 46}, "ground_state": {"method": "r²SCAN", "program": "dft", "energy_above_hull_meV_per_atom": 45, "magnetic_order": "none"}, "notes_on_the_results": {"notes": ["The free electrons' plasma energy is 4.17 eV (5.4 along a, 4.0 along b and 2.7 along c). The plasmon is given for light polarised along a, where the crystal conducts best. That polarisation's ε₁ first rises through zero at 2.94 eV, but with an ε₂ of 12 that is too damped to count as a plasmon. The lowest zero that is sharp, or has little loss, is the plasmon at 12.25 eV.", "For light polarised along a, the ε₂ of the transitions between bands is already over 1 at 0.3 eV, the lowest energy that is looked at, so no onset is given. A clear window, in which it stays under 1 just above the plasmon, is looked for only where the plasmon lies under 5 eV.", "At 633 nm, depending on the polarisation, it reflects 61% along a, 61% along b and 66% along c, a contrast of 5 points.", "The absorption of a small sphere of it in water has no strong, clear peak between 0.5 and 5 eV, but rises to 45 μm² per μm³ by 5 eV. The sphere's plasmon needs ε₁ near −3.5 and a small ε₂.", "From 0.33 eV to 1.47 eV, ε₁ is negative for one polarisation and positive for another, and that is the widest of several such stretches. But to count as hyperbolic it has to be larger in size than ε₂ in both, and no such range is 0.05 eV wide. Within that stretch it comes nearest at 0.55 eV, where ε is −60 + 72i along a, −20 + 69i along b and 18 + 82i along c."]}, "run_times": {"this_property": ["r²SCAN single point with independent-particle optics (8 atoms, 480 k-points, 240-point k-mesh for the optics, 163 bands, k·p interpolation between the k-points): 2.6 min on 4 vCPUs (AMD EPYC)."]}}